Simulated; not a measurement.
{"formula": "Rh2InSi", "space_group": "Cmcm", "property": "plasma frequency and Fermi velocity", "method": {"name": "r²SCAN", "program": "The DFT code and BoltzTraP2 26.3.1", "known_error": "In our tests on 28 metals, its plasma frequencies missed the measured ones by 13% in the median and were mostly too high, most of all in the magnets Fe and FeSn, at 1.7 and 2.6 times the measured."}, "notes": ["BoltzTraP2 interpolated the bands from 740 irreducible k-points. The sums over the Fermi surface are at 300 K, without spin–orbit coupling. The plasma frequency is Drude's, unscreened. All electrons are taken to have one mean free path λ, which isn't calculated. Correlations that make electrons heavier are left out."], "structure": {"cell": {"a": 3.045, "b": 11.299, "c": 7.002}, "sites": [["Rh", "8f", 0, 0.1402, 0.0334], ["In", "4c", 0, 0.4773, 0.25], ["Si", "4c", 0, 0.74, 0.25]], "relaxed_in": "r²SCAN", "starting_structure": "a calculated one from the Alexandria database"}, "values": {"plasma_frequency_eV": 4.5, "rms_fermi_velocity_1e5_m_per_s": 6.29, "resistivity_times_mean_free_path_1e-16_ohm_m2": 16.2, "lowest_plasma_frequency_eV": 3.23, "highest_plasma_frequency_eV": 5.39, "resistivity_times_mean_free_path_along_best_axis_1e-16_ohm_m2": 11.5, "resistivity_times_mean_free_path_along_worst_axis_1e-16_ohm_m2": 30.4}, "ground_state": {"method": "r²SCAN", "program": "dft", "energy_above_hull_meV_per_atom": 41, "magnetic_order": "none"}, "notes_on_the_results": {"notes": ["The plasma frequency is 5.39 eV along c, 4.60 along a and 3.23 along b, with a root mean square of 4.50. On their own k-mesh, these sums have 0.29 states per eV and atom at the Fermi level.", "The resistivity times λ is 11.5 × 10⁻¹⁶ Ω m² along c, 15.3 along a and 30.4 along b, with a harmonic mean of 16.2.", "The remaining notes are on the crystal's structure and ground state.", "Another structure of this formula, one from Alexandria in space group Pmmn, lies 24 meV per atom below the crystal."]}, "run_times": {"this_property": ["r²SCAN single point with band energies (8 atoms, 432 k-points, bands at 120 k-points): 16 s on 4 vCPUs (AMD EPYC).", "r²SCAN single point with band energies, 4 runs (8 atoms, 432 k-points): from 9 s (bands at 327 k-points) to 11 s (bands at 320 k-points) on 16 vCPUs (AMD EPYC), summing to 39 s.", "BoltzTraP2, band interpolation and Boltzmann transport, 3 runs (8 atoms, 6 bands): from 7 s (120 irreducible k-points) to 10 s (740 irreducible k-points) on 4 vCPUs (Intel Xeon), summing to 24 s.", "Together these used 13 vCPU-minutes."]}}